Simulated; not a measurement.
{"formula": "NO2F", "space_group": "P2_1/c", "property": "effective masses", "method": {"name": "r²SCAN+rVV10 without spin–orbit coupling or phonons, as the bare bands' conductivity masses, averaged over each edge's carriers at 300 K", "program": "The DFT code and BoltzTraP2 26.3.1"}, "notes": ["A carrier's mass is the harmonic mean over directions.", "The distance to the next band is the least at one k-point, among the states within 0.1 eV of the edge.", "Values are capped at 50 mₑ. A heavier mass is only rough, and the interpolation's noise can make it far too light.", "Coordinates of k are in the reciprocal axes of the conventional cell.", "The remaining notes are on the crystal's structure and ground state.", "The crystal lies 9 meV per atom above another structure of this formula, one built by analogy with a form of BrO₂F, in space group Cc.", "In a crystal of molecules, the gap in r²SCAN+rVV10 was typically 35 to 45% narrower than by G₀W₀ in our tests."], "values": {"electron_mass_mₑ": 5.2, "electron_masses_by_direction_mₑ": {"along b": 3.1, "along a": 3.9, "normal to the ab plane": "over 50"}, "electron_density_of_states_mass_mₑ": 8.6, "effective_density_of_conduction_states_at_300_K_per_cm3": 6.3e+20, "conduction_bottom_at": "zone-boundary point k = (0.5, 0.5, −0.5)", "distance_to_the_next_conduction_band_eV": 0.0, "hole_mass_mₑ": 12, "hole_masses_by_direction_mₑ": {"at 3° from a": 7.6, "along b": 8.4, "at 3° from the normal to the ab plane": "over 50"}, "hole_density_of_states_mass_mₑ": 15, "effective_density_of_valence_states_at_300_K_per_cm3": 1.5e+21, "valence_top_at": "near k = (0.5, 0.46, 0)", "distance_to_the_next_valence_band_eV": 0.0}, "structure": {"cell": {"a": 4.075, "b": 4.177, "c": 12.694, "beta": 104.02}, "sites": [["N", "4e", 0.2002, 0.0732, 0.3729], ["O", "4e", 0.0017, 0.7199, 0.0954], ["O", "4e", 0.3633, 0.658, 0.8987], ["F", "4e", 0.2731, 0.223, 0.2736]], "relaxed_in": "r²SCAN+rVV10", "starting_structure": "a calculated one from the Alexandria database"}, "ground_state": {"method": "r²SCAN+rVV10", "program": "dft", "energy_above_hull_meV_per_atom": 9, "magnetic_order": "none"}, "notes_on_the_results": {"notes": ["The conduction band comes within 0.02 eV of its bottom at a point near k = (0.5, 0.46, 0) too.", "Electrons, whose edge lies at the zone-boundary point k = (0.5, 0.5, −0.5): 3.12 mₑ along b, 3.89 along a and over 1700 normal to the ab plane, with a harmonic mean of 5.19. Their band comes within 0.02 eV of that edge at a point near k = (0.5, 0.46, 0), where the gap counts as direct. Their density-of-states mass, with all bands and valleys, is 8.57 mₑ. Two bands meet at the edge, to within 5 meV.", "Holes, whose edge lies at a point near k = (0.5, 0.46, 0): 7.62 mₑ at 3° from a, 8.41 along b and 110 at 3° from the normal to the ab plane, with a harmonic mean of 11.6. Their density-of-states mass, with all bands and valleys, is 15.3 mₑ. At the edge's own wavevector, the next band lies 0.03 eV lower. Among the states within 0.1 eV of the edge, that vertical distance falls to zero."], "on_the_method": {"known_error": "We have no test on crystals of molecules or on bands as narrow as its electrons' and holes', whose masses depend strongly on the functional, and whose real carriers often hop as small polarons."}}, "run_times": {"this_property": ["r²SCAN+rVV10 single point with band energies, 5 runs (16 atoms, 50 k-points): from 10 s (bands at 103 k-points) to 22 s (bands at 320 k-points) on 16 vCPUs (Intel Xeon), summing to 78 s.", "r²SCAN+rVV10 single point with band energies (16 atoms, 50 k-points, bands at 2 k-points): 17 s on 4 vCPUs (Intel Xeon).", "BoltzTraP2, band interpolation and Boltzmann transport (16 atoms, 8 bands, 346 irreducible k-points): 8 s on 4 vCPUs (Intel Xeon).", "Together these used 22 vCPU-minutes."]}}